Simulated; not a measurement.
{"formula": "C10H8ClN3O2", "space_group": "P-1", "property": "band gap under pressure", "method": {"name": "r²SCAN+rVV10, from cells of slightly less and more volume with the shape and atoms relaxed, at 0 K", "program": "dft", "known_error": "In our tests of r²SCAN on nine mostly stiff crystals without moments, the gap's dE/d ln V was on average 1.0 eV from the measured one and its dE/dP 7 meV per GPa, though a soft crystal's error per GPa can be many times that."}, "notes": ["Its molecules, chains or layers are only weakly bound to one another, so the modulus, and any slope per GPa, is rough."], "caution": "The crystal's structure or ground state is in some doubt; see the notes after the results.", "values": {"gap_slope_with_pressure_meV_per_GPa": -192, "gap_slope_with_log_volume_eV": 2.0, "least_direct_gap_slope_with_log_volume_eV": 1.22, "hydrostatic_bulk_modulus_GPa": 10.4}, "structure": {"cell": {"a": 7.378, "b": 7.845, "c": 9.273, "alpha": 99.39, "beta": 102.54, "gamma": 96.93}, "sites": [["C", "2i", 0.0105, 0.1616, 0.2533], ["C", "2i", 0.0473, 0.7111, 0.8262], ["C", "2i", 0.0698, 0.0136, 0.8012], ["C", "2i", 0.1832, 0.7609, 0.9611], ["C", "2i", 0.2041, 0.0631, 0.9362], ["C", "2i", 0.2606, 0.9371, 0.0189], ["C", "2i", 0.3103, 0.6438, 0.5874], ["C", "2i", 0.3337, 0.4778, 0.6398], ["C", "2i", 0.333, 0.9323, 0.5668], ["C", "2i", 0.4078, 0.8149, 0.6614], ["H", "2i", 0.0108, 0.4258, 0.2175], ["H", "2i", 0.0261, 0.1119, 0.7378], ["H", "2i", 0.1172, 0.1988, 0.3585], ["H", "2i", 0.2172, 0.3746, 0.5797], ["H", "2i", 0.266, 0.1989, 0.9806], ["H", "2i", 0.3414, 0.4961, 0.7604], ["H", "2i", 0.4327, 0.8902, 0.216], ["H", "2i", 0.465, 0.4361, 0.623], ["O", "2i", 0.2044, 0.8304, 0.447], ["O", "2i", 0.3694, 0.0909, 0.5822], ["N", "2i", 0.1917, 0.6485, 0.4628], ["N", "2i", 0.3922, 0.9843, 0.1568], ["N", "2i", 0.466, 0.1478, 0.2101], ["Cl", "2i", 0.2604, 0.6031, 0.0608]], "relaxed_in": "r²SCAN+rVV10", "starting_structure": "a measured one from the Crystallography Open Database"}, "ground_state": {"method": "r²SCAN+rVV10", "program": "dft", "energy_above_hull_meV_per_atom": 376, "band_gap_eV": 1.93, "magnetic_order": "none"}, "notes_on_the_results": {"notes": ["With 2% less and more volume (steps of 0.02 in ln V), and the shape and atoms relaxed, the pressure changes by +0.22 and −0.19 GPa, which is a bulk modulus of 10.4 GPa. Each 1% of volume changes a by 0.45%, b by 0.21% and c by 0.38%, and the angles too.", "The r²SCAN+rVV10 gap changes by −41 meV when squeezed and by +39 meV when stretched, so dE/d ln V is 2.00 eV and dE/dP is −191.7 meV per GPa.", "The least direct gap changes by −25 meV when squeezed and by +24 meV when stretched, so its dE/d ln V is 1.22 eV and its dE/dP is −117.1 meV per GPa.", "The remaining notes are on the crystal's structure and ground state.", "Its volume ends 6% smaller than in the measured structure from which it began. The calculation leaves out thermal and zero-point expansion.", "In our tests on crystals of molecules, so narrow a gap in r²SCAN+rVV10 was typically 25 to 40% narrower than HSE06's, which may itself be too narrow."]}, "run_times": {"this_property": ["r²SCAN+rVV10 relaxation in a fixed cell, 11 runs (48 atoms, 80 k-points): from 21 s (1 step) to 2.8 min (11 steps) on 16 vCPUs (Intel Xeon), summing to 18 min.", "r²SCAN+rVV10 single point with band energies, 3 runs (48 atoms): from 18 s (18 k-points, bands at 54 k-points) to 34 s (18 k-points, bands at 80 k-points) on 16 vCPUs (Intel Xeon), summing to 76 s.", "Together these used 5.0 vCPU-hours."]}}